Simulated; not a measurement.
{"formula": "Y3Ni3Si", "space_group": "C2/m", "property": "orbital make-up of the electronic states", "method": {"name": "r²SCAN, with Löwdin's projections of the states", "program": "our DFT code", "known_error": "In our tests on 61 crystals, our DFT code and VASP agreed within 0.05 eV on a centre and 1 point on a share nine times in ten, but another choice of orbitals often changes a share by 10 to 60% of itself, and typically moves a centre by 0.1 eV, or by 0.3 for an early metal's d and 0.7 for a metal's p."}, "notes": ["Our DFT code projects the states on free atoms' orbitals, made orthogonal by Löwdin's method, and our own script averages over energy, so counts and shares are approximate.", "A shell's centre is the mean energy of the middle 80% of its filled states, over all its element's atoms, and its marks are the means around their 10% and 90% points. Its count includes its share of the bonds, so a formally empty shell has one too.", "Energies are from the Fermi level, and states are counted down to −12 eV, or −17 for Y 4d and Si 3p. A shell may have gaps between its marks, so its centre is a mean and needn't be a level. Weight in a distant band can pull a mark far out, and the centre too.", "Densities of states are of both spins, and are converged to about 5%, except beside narrow peaks and in dips. Those at the Fermi level are averaged over about 0.1 eV, so beside a steep edge they take in its tail.", "The rest of the states lies in shells that aren't named, such as most elements' outer s, or in no orbital, as between the atoms. Most metals' empty p shells aren't projected on, so their neighbours' counts and shares take in part of that weight.", "The d shell of Y is wide enough to take in part of the neighbours' states, so its weight in the filled states and at the Fermi level can be too high."], "values": {"filled_shells": {"Y 4d": {"electrons_per_atom": 2.1, "centre_eV": -2.03, "lower_mark_eV": -4.6, "upper_mark_eV": -0.3}, "Ni 3d": {"electrons_per_atom": 8.9, "centre_eV": -1.96, "lower_mark_eV": -3.0, "upper_mark_eV": -1.0}, "Si 3p": {"electrons_per_atom": 3.2, "centre_eV": -3.28, "lower_mark_eV": -5.1, "upper_mark_eV": -0.6}}, "states_at_the_fermi_level_per_eV_per_atom": 0.75, "mean_states_per_eV_per_atom_in_ranges_from_the_fermi_level": {"−1.5 to 0 eV": 1.08, "−0.3 to 0 eV": 0.74, "0 to 0.3 eV": 0.68, "0 to 1.5 eV": 0.83}, "shares_at_the_fermi_level_percent": {"Y 4d": 49, "Ni 3d": 25, "Si 3p": 8, "the rest": 17}, "states_at_the_fermi_level_per_eV_per_atom_of_its_element": {"Y 4d": 0.85, "Ni 3d": 0.44, "Si 3p": 0.44}}, "structure": {"cell": {"a": 10.236, "b": 3.916, "c": 14.064, "beta": 108.53}, "sites": [["Y", "4i", 0.0211, 0, 0.3851], ["Y", "4i", 0.105, 0, 0.9231], ["Y", "4i", 0.2417, 0, 0.2268], ["Ni", "4i", 0.3186, 0, 0.4654], ["Ni", "4i", 0.3993, 0, 0.9242], ["Ni", "4i", 0.4564, 0, 0.7657], ["Si", "4i", 0.2633, 0, 0.6133]], "relaxed_in": "r²SCAN", "starting_structure": "a calculated one from the Alexandria database"}, "ground_state": {"method": "r²SCAN", "program": "our DFT code", "energy_above_hull_meV_per_atom": 29, "magnetic_order": "none"}, "notes_on_the_results": {"notes": ["Within 1.5 eV of the Fermi level the density of states, per eV and atom and averaged over about 0.1 eV, is highest (2.40) at −1.45 eV. It stays above half of that from −2.83 to −1.12 eV, which reaches beyond those 1.5 eV. Within 1.5 eV of the Fermi level it is lowest (0.60) at −0.70 eV."]}, "run_times": {"this_property": ["Our DFT code, r²SCAN single point with density of states (14 atoms, 10×10×10 k-mesh, 18×18×18 k-mesh for the density of states): 4.7 min on 16 vCPUs (AMD EPYC)."]}}